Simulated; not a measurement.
{"formula": "Ag3GeF7", "space_group": "Cm", "property": "Seebeck coefficient against doping and temperature", "of": {"carriers": "holes"}, "method": {"name": "Boltzmann equation at a constant relaxation time, on HSE06's bands with spin–orbit coupling, as our own script fitted them to its levels and r²SCAN's", "program": "The DFT code and BoltzTraP2 26.3.1", "known_error": "In our only tests with gaps over 1 eV in r²SCAN, on three oxides and TiCoSb, whose gaps reach 2.2 eV, it fell short of all 14 measured coefficients, typically by a third."}, "notes": ["BoltzTraP2 interpolated the bands from 218 k-points that symmetry leaves distinct, and misses further points near the edges by about 1 meV.", "Each mass is that of one parabolic band with as many holes and the same conductivity or Seebeck coefficient.", "While one sign of carrier conducts, the coefficient depends on how the relaxation time changes with energy, and not on its length. The second set of values has scattering in proportion to the density of states, which in doped crystals missed measurements by more, nearly always falling short, and sometimes had the wrong sign.", "Doping only moves the Fermi level in the static crystal's bands, which is crude at 10²¹ per cm³. Phonon drag and polarons are left out, and whether the crystal can be so doped or so heated isn't calculated.", "The remaining notes are on the crystal's structure and ground state.", "r²SCAN puts Cu's and Ag's filled d levels too high, so such a compound's gap is typically 1 to 2 eV too narrow, and can close."], "caution": "Some of these results are doubtful; see the notes after them.", "values": {"net_doping_per_cm3": [1e+18, 1e+19, 1e+20, 1e+21], "seebeck_coefficient_microvolt_per_K": {"300 K": [740, 542, 345, 158], "600 K": [794, 596, 397, 197], "900 K": [813, 614, 416, 214]}, "seebeck_coefficient_with_scattering_by_density_of_states_microvolt_per_K": {"300 K": [670, 472, 279, 125], "600 K": [772, 573, 376, 186], "900 K": [802, 604, 406, 207]}, "seebeck_coefficient_by_axis_microvolt_per_K": {"best conducting": {"300 K": [754, 556, 359, 170], "600 K": [804, 605, 406, 206], "900 K": [818, 620, 421, 219]}, "second": {"300 K": [699, 501, 303, 103], "600 K": [740, 542, 343, 138], "900 K": [765, 566, 368, 164]}, "third": {"300 K": [684, 486, 290, 108], "600 K": [763, 565, 367, 174], "900 K": [807, 608, 410, 215]}}, "conductivity_over_relaxation_time_1e18_per_ohm_m_s": {"300 K": [0.0056, 0.056, 0.55, 5.0], "600 K": [0.0042, 0.042, 0.42, 3.9], "900 K": [0.0033, 0.033, 0.33, 3.1]}, "conductivity_over_relaxation_time_by_axis_1e18_per_ohm_m_s": {"best conducting": {"300 K": [0.013, 0.13, 1.3, 12], "600 K": [0.011, 0.11, 1.1, 10], "900 K": [0.0086, 0.086, 0.85, 8.1]}, "second": {"300 K": [0.003, 0.03, 0.29, 2.2], "600 K": [0.0015, 0.015, 0.15, 1.2], "900 K": [0.00093, 0.0093, 0.091, 0.77]}, "third": {"300 K": [0.0011, 0.011, 0.11, 0.73], "600 K": [0.00058, 0.0058, 0.057, 0.48], "900 K": [0.00042, 0.0042, 0.041, 0.37]}}, "fermi_level_below_the_valence_band_top_eV": {"300 K": [-0.16, -0.1, -0.04, 0.04], "600 K": [-0.37, -0.25, -0.13, 0.0], "900 K": [-0.6, -0.43, -0.25, -0.06]}, "conductivity_mass_in_electron_masses": {"300 K": [5.1, 5.1, 5.1, 5.6], "600 K": [6.6, 6.6, 6.7, 7.1], "900 K": [8.5, 8.5, 8.6, 9.1]}, "seebeck_mass_in_electron_masses": {"300 K": [6.7, 6.7, 6.8, 6.6], "600 K": [5.1, 5.1, 5.1, 4.7], "900 K": [3.9, 3.9, 3.9, 3.6]}, "highest_power_factor_over_relaxation_time_1e10_W_per_m_K2_s": {"300 K": 13, "600 K": 15, "900 K": 14}, "doping_at_that_power_factor_per_cm3": {"300 K": 9e+20, "600 K": 1e+21, "900 K": 1e+21}, "seebeck_coefficient_at_that_power_factor_microvolt_per_K": {"300 K": 170, "600 K": 197, "900 K": 214}, "gap_of_these_bands_eV": 2.51}, "structure": {"cell": {"a": 7.933, "b": 7.545, "c": 5.74, "beta": 116.8}, "sites": [["Ag", "2a", 0, 0, 0], ["Ag", "4b", 0.0199, 0.2334, 0.4023], ["Ge", "2a", 0.5078, 0, 0.9138], ["F", "2a", -0.0115, 0, 0.6073], ["F", "2a", 0.3855, 0, 0.1173], ["F", "2a", 0.6434, 0, 0.7306], ["F", "4b", 0.1632, 0.3291, 0.1262], ["F", "4b", 0.359, 0.1709, 0.7092]], "relaxed_in": "r²SCAN", "starting_structure": "a calculated one from the Alexandria database"}, "ground_state": {"method": "r²SCAN", "program": "dft", "energy_above_hull_meV_per_atom": 26, "magnetic_order": "none"}, "notes_on_the_results": {"notes": ["The holes are so heavy that they may hop rather than move in bands, which the calculation assumes.", "The bands are r²SCAN's, corrected by a fit to HSE06's own levels at 40 k-points. Near the edges the fit misses a point that is left out of it by about 1 meV, on average.", "The bands have a gap of 2.51 eV, against a gap of 1.18 eV in r²SCAN with spin–orbit coupling.", "Within 0.3 eV of their top, the valence bands have maxima at the zone-boundary point k = (1, 0, −0.5) (one valley). Here k is in the reciprocal axes of the conventional cell. Valleys with a barrier of under 15 meV between them count as one.", "The values without an axis are for grains of all orientations side by side. In so low a symmetry the axes are the conductivity's principal ones, which are found anew at each doping and temperature. It can conduct under 5% as well along the third as it does at best, so the coefficient there is of little use.", "The highest power factor is sought among the dopings of 10¹⁷ to 10²¹ per cm³ that give the coefficient the carriers' own sign, and leave the Fermi level within 0.5 eV of the gap. At 600 and 900 K it is still rising at one of those limits.", "The remaining notes are on the crystal's structure and ground state.", "The crystal's relaxation moved far from the starting structure."]}, "run_times": {"this_property": ["r²SCAN+SOC single point with band energies, 5 runs (11 atoms, 60 k-points): from 11 s (bands at 10 k-points) to 25 s (bands at 72 k-points) on 16 vCPUs (AMD EPYC), summing to 89 s.", "Gaussian-process model of a hybrid's correction to the bands, 3 runs: 1 to 2 s each on 4 vCPUs (AMD EPYC), summing to 5 s.", "HSE06+SOC single point with band energies, 2 runs (11 atoms, 3×3×3 k-mesh, light settings): 91 s (bands at 12 k-points) and 1.7 min (bands at 18 k-points) on 16 vCPUs (AMD EPYC).", "BoltzTraP2, band interpolation and Boltzmann transport (11 atoms, 16 bands, 218 irreducible k-points): 9 s on 4 vCPUs (AMD EPYC).", "BoltzTraP2, band interpolation and search for valleys (11 atoms, 16 bands, 218 irreducible k-points): 3 s on 4 vCPUs (AMD EPYC).", "Together these used 76 vCPU-minutes."]}}